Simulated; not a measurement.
{"formula": "Sc6CoAs2", "space_group": "P-62m", "property": "optical response and colour of a metal", "method": {"name": "r²SCAN", "program": "dft", "known_error": "In our tests on 21 metals, its reflectance near 633 nm missed the measured one by 4 percentage points in the median, but by 19 to 28 in copper, TiN and AuAl₂, and in an earlier test by 38 in VN."}, "notes": ["The spectrum is that of independent particles, without local fields or spin–orbit coupling. The free electrons' damping isn't calculated, but taken as 0.1 eV. The transitions between bands are smeared by 0.1 eV, and their lifetimes, which would smooth peaks and dips, are left out.", "A reflectance is a flat surface's at normal incidence, and the colour is that of its mirror reflection in daylight. They and ε are means over polarisations. The film is free-standing and has that mean ε, and the sunlight is AM1.5G. The sphere is far smaller than the wavelength, and a value for a range is a mean over photon energy. The dip is the lowest clear local minimum from 390 to 750 nm, and its place is only rough.", "These are the figures of the magnetic order that is given, and can change much with that order. The plasma energy and colour can be far off if the moments are false.", "The lowest plasmon is taken as the first energy at which ε₁ rises through zero with an ε₂ under 2, or under 5 if that zero is sharp. The strongest peak of energy loss can lie far higher. Over 8 eV ε₁ often grazes zero, so the plasmon can be many eV wide, and another zero could have counted. Its energy hasn't been tested against measurement.", "The remaining notes are on the crystal's structure and ground state.", "r²SCAN puts the magnetic metals Cr, Fe and Co too low in energy beside many of their compounds, so one that has been made can seem unstable, most of all where that element is among its competing phases.", "r²SCAN can give a metal moments that are too large, or that the real one lacks, and can choose the wrong order."], "structure": {"cell": {"a": 7.345, "c": 3.794}, "sites": [["Sc", "3f", 0.405, 0, 0], ["Sc", "3g", 0.7556, 0, 0.5], ["Co", "1a", 0, 0, 0], ["As", "2d", "1/3", "2/3", 0.5]], "relaxed_in": "r²SCAN", "starting_structure": "a calculated one from the Open Quantum Materials Database"}, "values": {"unscreened_plasma_energy_of_free_electrons_eV": 2.05, "least_unscreened_plasma_energy_over_polarisations_eV": 1.39, "polarisation_of_plasmon_and_onset": "along c", "lowest_plasmon_eV": 15.71, "interband_onset_eV": null, "reflectance_percent": {"450 nm": 37, "550 nm": 44, "633 nm": 47, "650 nm": 48}, "permittivity_at_633_nm": {"ε1": 2.4, "ε2": 16}, "dip_in_reflectance": {"wavelength_nm": 440, "reflectance_percent": 36}, "interband_ε2": {"0.5 eV": 40, "0.75 eV": 29, "1 eV": 23, "1.25 eV": 21, "1.5 eV": 20, "2 eV": 16, "3 eV": 11, "5 eV": 8.4}, "colour_CIELAB": {"L*": 73, "a*": 0, "b*": 7, "C*": 7}, "sunlight_absorbed_by_an_opaque_piece_percent": 52, "daylight_through_a_10_nm_film_percent": 32, "width_of_hyperbolic_range_eV": 0.0, "absorption_of_a_small_sphere_in_water_um2_per_um3": {"400 to 700 nm": 17, "700 to 1350 nm": 5.6}, "mean_interband_ε2_from_800_to_2500_nm": 26}, "ground_state": {"method": "r²SCAN", "program": "dft", "energy_above_hull_meV_per_atom": 3, "magnetic_order": "ferromagnetic"}, "notes_on_the_results": {"notes": ["The free electrons' plasma energy is 2.05 eV (1.4 across c and 3.0 along c). The plasmon is given for light polarised along c, where the crystal conducts best. That polarisation's ε₁ first rises through zero at 0.47 eV, but with an ε₂ of 39 that is too damped to count as a plasmon. The lowest zero that is sharp, or has little loss, is the plasmon at 15.71 eV.", "Up to 8 eV, the mean ε₂ of the transitions between bands has local peaks of 42 at 0.6 eV and 12 at 3.6 eV. For light polarised along c, the ε₂ of the transitions between bands is already over 1 at 0.3 eV, the lowest energy that is looked at, so no onset is given. A clear window, in which it stays under 1 just above the plasmon, is looked for only where the plasmon lies under 5 eV.", "At 633 nm, depending on the polarisation, it reflects 49% across c and 44% along c, a contrast of 5 points.", "The absorption of a small sphere of it in water has no strong, clear peak between 0.5 and 5 eV, but rises to 60 μm² per μm³ by 5 eV. The sphere's plasmon needs ε₁ near −3.5 and a small ε₂.", "From 4.33 eV to 4.68 eV, ε₁ is negative for one polarisation and positive for another, and that is the widest of several such stretches. But to count as hyperbolic it has to be larger in size than ε₂ in both, and no such range is 0.05 eV wide. Within that stretch it comes nearest at 4.42 eV, where ε is 1.4 + 11i across c and −1.6 + 12i along c."]}, "run_times": {"this_property": ["r²SCAN single point with independent-particle optics (9 atoms, 637 k-points, 147 bands, k·p interpolation between the k-points, spin-polarised): 4.1 min on 4 vCPUs (AMD EPYC)."]}}